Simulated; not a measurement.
{"formula": "YTaO4", "space_group": "I4_1/a", "property": "point defect", "of": {"defect": "Y on Ta's site"}, "method": {"name": "HSE06 supercell at one k-point, with the atoms held where r²SCAN left them after a search in PBEsol, and corrected for its size", "program": "VASP 6.6.1, with our DFT code for the band gap and the permittivities, and pydefect 0.10.1 for the correction"}, "notes": ["Charges from 0 to −2 were calculated, in a supercell of 60 atoms whose images lie 9.9 Å apart. There, at one mean-value k-point, away from Γ, VASP relaxed ten defect structures with PBEsol, and then, with r²SCAN, the best at each charge that the defect held. A relaxation stops, often at its first step in the second functional, once it is predicted to gain under 4 meV more in the first or 8 meV in the second, and that gain is counted. One that runs out of steps may have up to 50 meV left. The size correction (after Kumagai and Oba) uses a static permittivity of 15 to 21 by axis.", "This Y has no valence electron left to give once the defect's charge is −2, so at 0 the further holes are on the host's atoms. Only the nearest neighbours are listed, so longer bonds may be left out.", "In such a compound of Ta, HSE06's gap may be too wide as well as too narrow, and the levels' depths err with it.", "The remaining notes are on the crystal's structure and ground state.", "In a wide-gap oxide of Ti, V, Nb, Ta, Mo or W, the gap in r²SCAN is typically 0 to 15% below the measured edge of absorption, by our tests."], "caution": "Some of these results are doubtful; see the notes after them.", "values": {"host_band_gap_eV": 6.06, "stable_charges": [0, -2], "further_charges_may_be_stable": true, "transition_levels": [{"charges": "0/-2", "above_valence_band_eV": 1.31, "below_conduction_band_eV": 4.75}]}, "structure": {"origin_choice": 2, "cell": {"a": 5.198, "c": 10.96}, "sites": [["Y", "4a", 0, 0.25, 0.125], ["Ta", "4b", 0, 0.25, 0.625], ["O", "16f", 0.1793, 0.0015, 0.7156]], "relaxed_in": "r²SCAN", "starting_structure": "a guess, made by putting other elements into another crystal's structure, and relaxing or resizing it with learned potentials"}, "ground_state": {"method": "r²SCAN", "program": "our DFT code", "energy_above_hull_meV_per_atom": 15, "magnetic_order": "none"}, "notes_on_the_results": {"notes": ["VASP then ran HSE06 on three of the defect's structures and on the perfect cell, with the atoms held. Those are the states that were stable in r²SCAN or might become so, and the hybrid hasn't tested any other charge. The valence-band top is the perfect cell's highest level, moved by r²SCAN's step from its k-point to the true top, and the gap of 6.1 eV is HSE06's by our DFT code. These values leave out spin–orbit coupling, which narrows the ground state's gap by 0.02 eV.", "As the Fermi level rises through the gap, the defect's charge goes from 0 to −2. (0/−2) lies 1.31 eV above the valence-band top and 4.75 eV below the conduction-band bottom. It takes more than one electron at once (negative U), and there the charge −1 lies 0.17 eV higher. No positive state was found to be stable in the gap.", "Counting from the valence-band top, the study from r²SCAN's energies, in the same gap, has (0/−1) at 1.17 eV; (−1/−2) at 1.22 eV.", "At a charge of −2, it has 8 O at 2.17 to 2.63 Å, where Ta had 8 O at 1.88 to 2.74 Å. At a charge of 0, it has 6 O at 2.11 to 2.40 Å, where Ta had 4 O at 1.88 Å, and lies 0.3 Å off the site, and one O atom has moved 1.3 Å off its site, and two O have formed a bond of 1.49 Å.", "At a charge of 0, HSE06 leaves a force of 0.9 eV/Å, net of any in the perfect cell, on an atom, so that state might gain up to some tenths of an eV by relaxing.", "No run was made at a positive charge, since the search stops where PBEsol shows no level of the defect's own for more holes, so such a state isn't ruled out.", "The remaining notes are on the crystal's structure and ground state.", "The crystal lies 15 meV per atom above another structure of this formula, a measured one (COD 1535553) in space group P2/c."], "on_the_method": {"known_error": "This sort of defect wasn't checked systematically, but donors' levels deeper than 0.1 eV were 0.3 eV from measured ones on average, and anion vacancies' 0.5 eV."}}, "run_times": {"this_property": ["Our DFT code, r²SCAN single point (12 atoms, 75 k-points): 7 s on 4 vCPUs (Intel Xeon).", "Our DFT code, HSE06 single point with band energies (12 atoms, 32 k-points, bands at 4 k-points): 28 s on 16 vCPUs (Intel Xeon).", "Our DFT code, r²SCAN single point with band energies (12 atoms, 128 k-points, bands at 4 k-points): 9 s on 4 vCPUs (Intel Xeon).", "Our DFT code, r²SCAN DFPT Γ-point phonons, permittivity and Born charges with their ground state (12 atoms, 75 k-points, further k-points of its own for the field's response): 15 s on 16 vCPUs (AMD EPYC).", "pydefect, finite-size charge corrections, 11 runs: 2 to 3 s each on 4 vCPUs (Intel Xeon), summing to 28 s.", "Its runs, timed or not, include those on the perfect crystal, and the semilocal search for the defect's structures."]}}